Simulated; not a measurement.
{"formula": "Ti12IrIn3", "space_group": "P4/mmm", "property": "Bader charges", "method": {"name": "r²SCAN, with Bader's analysis of the density", "program": "our DFT code", "known_error": "In our tests on over 100 crystals, our DFT code's and VASP's mean charges of an element differed by 0.01 e in the median, and by about 0.3 e at most, in perchlorates, where our DFT code's match a calculation with all the electrons."}, "notes": ["Sites are numbered by element in the order of the structure's list, and are given only where an element's atoms differ by 0.05 e or more.", "A Bader charge is not an oxidation state: in a salt it's usually smaller, and in an alloy it also counts how the atoms share the space.", "Our own script averages the atoms' charges, and gives any maximum of the density on a bond between two like atoms of a non-metal or metalloid to those atoms.", "Electrons between the atoms, as in an electride, count as an atom's unless the density has a maximum there.", "The values leave out spin–orbit coupling.", "The remaining notes are on the crystal's structure and ground state.", "r²SCAN can give a metal moments that are too large, or that the real one lacks, and can choose the wrong order."], "caution": "The crystal's structure or ground state is in some doubt; see the notes after the results.", "structure": {"cell": {"a": 4.321, "c": 15.362}, "sites": [["Ti", "1a", 0, 0, 0], ["Ti", "1b", 0, 0, 0.5], ["Ti", "2g", 0, 0, 0.2344], ["Ti", "4i", 0, 0.5, 0.1069], ["Ti", "4i", 0, 0.5, 0.3679], ["Ir", "1c", 0.5, 0.5, 0], ["In", "1d", 0.5, 0.5, 0.5], ["In", "2h", 0.5, 0.5, 0.2391]], "relaxed_in": "r²SCAN", "starting_structure": "a calculated one from the Alexandria database"}, "values": {"mean_charges_e": {"Ti": 0.66, "Ir": -2.93, "In": -1.66}, "charges_of_unlike_sites_e": {"Ti1": 0.66, "Ti2": 0.5, "Ti3": 0.56, "Ti4": 0.81, "Ti5": 0.59}, "mean_basin_volumes_Å3": {"Ti": 14.5, "Ir": 28.0, "In": 28.2}}, "ground_state": {"method": "r²SCAN", "program": "our DFT code", "energy_above_hull_meV_per_atom": 34, "magnetic_order": "ferromagnetic", "kind_of_order_is_decided_in_this_method": false}, "notes_on_the_results": {"notes": ["The remaining notes are on the crystal's structure and ground state.", "The magnetic order is undecided, since the lowest states are too close to rank with confidence."]}, "run_times": {"this_property": ["Our DFT code, r²SCAN single point with Bader charges (16 atoms, 324 k-points, spin-polarised): 26 s on 16 vCPUs (AMD EPYC)."]}}